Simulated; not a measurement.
{"film": "amorphous In–Si oxide (In:Si = 5:1)", "defect": "one added H", "series": "Added H atoms in amorphous In–Si oxide (In:Si = 5:1), from site to site", "method": "Plane-wave PAW DFT in our DFT code, at the one k-point (¼, ¼, ¼) and at the film's own fixed lattice. r²SCAN found the structures, with the middle of a smooth cutoff at 330 eV in the searches and then at 540 eV. HSE06, DD-PBE0 and HISS are single points at those structures, at 510 eV. DD-PBE0 has 1/ε∞ = 0.274 of exact exchange, by the film's calculated ε∞, and HISS is a double range-separated hybrid. An even number of electrons was relaxed without spin, and then tested for a lower magnetic state in r²SCAN, but in the hybrids only at saddles with a narrow gap. \"HSE06, relaxed\" is no single point, but has each structure converged again in HSE06. At each charge DFT relaxed starting structures about the site, and for a full shell that stayed there a learned potential proposed more. The lowest form at the site was taken, which needn't be the lowest in the cell. Where hops were searched, it then settled, step by step, into any lower minimum that it reaches with its electrons kept, either over less than 0.2 eV or, if that minimum is no hop away, by a way no higher than its lowest hop. Values are for the settled form unless they say otherwise. H was searched throughout one sphere, of radius 3.5 Å about an O, so its forms lie at different places. At +1 it's a hydroxyl. At −1 it was searched as H⁻ on metal, and separately as a hydroxyl beside two electrons that metals trap within 4.2 Å of the H, and a level takes the lower of those in each method unless it says otherwise. That second search mostly began by drawing two metals together as the O between them made way, or by making room for a lone pair on any Sn, Sb or Ge. It had no learned potential, hops or settling, so how fast its form arises is unknown, and charge 0 wasn't started from it. A formation energy has the Fermi level at the conduction edge, counts O from ½O₂ and H from ½H₂ at rest, and has Kumagai and Oba's correction for a charge's images. A level (q/q′) is the Fermi level at which those charges tie. Levels are counted from the same method's conduction edge in the perfect cell, with its atoms at rest, so a negative one is in the gap and a positive one in the band. That edge is at Γ, from a 2×2×2 mesh. Electrons that spread over more than a quarter of the atoms are the band's, and give no value. Atoms' shares and charges, lengths and harmonic wavenumbers are r²SCAN's. A free energy adds the ideal gas and three modes for each atom that comes or goes, and no other change in the film's vibrations or edges. To see whether the glass itself had relaxed, each full shell's form was undone, with any missing O put back in the best of up to 25 holes. A form one hop away wasn't, and may include such a gain. It's the end of one of the lowest few hops, and others may end lower. A metal counts as bonded to O and to H within 2.65 and 2.45 Å for In and 2.15 and 1.95 Å for Si. A bond to O is broken or made if it passes that by 0.15 Å on both sides. Coordinates are in Å from the O, the vacant site, the H or the middle of two H.", "film's_making": "The film is modelled by 6 cubic and periodic cells of 155 atoms, with no surface and no hydrogen of their own. They're fully oxidised (In at +3, Si at +4), so no cation dopes them, and they have no carriers. A learned potential cooled each from a melt, at 30 K/ps from 1,900 to 700 K, at no pressure. Its cations began mixed at random, and cells so small can't show whether they would separate. r²SCAN relaxed the cells to zero pressure, though a cube keeps a shear stress, mostly of 1 to 2 GPa, and aged them: it put a vacancy (neutral, and +2) or a proton at each O, or a hydride beside each metal atom, relaxed, undid that and relaxed again, and kept forms that were over 0.04 eV lower with no O–O or metal–metal bond. A wider search can still find lower ones. A sputtered or ALD film isn't made so, and its structure may differ.", "known_errors": "A random sample of defects was repeated, across some tens of amorphous oxides of In or Sn with various other cations. At the same structures, 34 r²SCAN levels differed in VASP by 0.03 eV, and 70 formation energies by 0.05 (root mean squares; 2 and 4% of the gap). From each method's conduction edge, 136 levels lay on average 0.53 eV higher in r²SCAN than in the RPA with G₀W₀'s edge, and 0.38 higher in HSE06 (20 and 14% of G₀W₀'s gap). DD-PBE0's and HISS's differed from the RPA's by 2 and 4% of it (root mean squares), though their gaps are 19 and 23% wider. None of those was a one-electron level, or that of a hydroxyl's own search. At 16 sites in ten oxides with other cations than In, Ga and Zn, about 50% more starts were added to r²SCAN's search for a hydroxyl at −1. Fourteen kept their energy within 0.05 eV. One came out 0.09 eV higher, and one 0.74 lower, which lowers its level by about a third of r²SCAN's gap. The following tests are of the same methods in amorphous In–Ga–Zn oxides. At 34 sites r²SCAN's search was repeated with twice the effort and another seed. Of their 60 forms, 49 kept their energy within 0.05 eV. Seven came out lower, by up to 0.4 eV (about 30% of r²SCAN's gap), and four higher, by up to 0.75. Forms in five compositions were relaxed again in cells eight times as large, in r²SCAN at the lower cutoff and with no new search. Some bare vacancies then gave their electrons to the band, and fell by 0.4 to 1.5 eV (30% of r²SCAN's gap or more), so the small cell can hold forms that a film wouldn't. They were all three neutral ones whose filled level lay within 0.3 eV of the conduction edge, three of 13 from there to 0.7, and seven of nine at +1 within 0.6, but none of 13 deeper forms. With electrons kept at the defect, 39 levels moved by 0.05 eV (root mean square; 4% of that gap), and 81 formation energies by 0.06, but 20 others, in which more than five atoms move over 0.5 Å, by 0.18 (15%). Those tests were made before the hydroxyl was searched at −1. With about twice the starts its energy stayed within 0.05 eV at 17 of 24 sites, fell at six, by up to 0.3 eV (about 25% of r²SCAN's gap), and rose at one, by 0.4. A site then also starts from the whole cell's other minima, which lowered about one in eight, by a median of 0.3 eV and up to 1.2. Others may be missed by as much. In cells eight times as large, 20 forms with two electrons trapped beside one H were relaxed again too. Five of the nine whose filled level lay over r²SCAN's conduction edge or within 0.3 eV of it gave them to the band, but none of 11 deeper ones. With their electrons kept, their levels moved by 0.05 eV (root mean square; 3% of r²SCAN's gap). With the hydroxyl, 13 r²SCAN levels differed in VASP by 0.02 eV (2% of the gap), and 11 lay on average 0.57 eV over the RPA's, HSE06's 0.36 over, DD-PBE0's 0.04 under and HISS's 0.06 over (19, 12, 1 and 2% of G₀W₀'s gap). The correction for images puts its whole charge at the H, which by a model of two point charges lowers its level by about 0.02 eV.", "lab_check": "Nothing that this method gives for defects in this film has been checked against measurements. Against six measured amorphous oxides with Sn or Mg, HSE06's gaps were on average 31% too narrow, and HISS's and DD-PBE0's 12 and 15% off (root mean squares). What follows is of the same method in oxides of In, Ga and Zn alone. We found no measured thermodynamic level or formation energy of this defect in an amorphous film, so those and their trends with composition are unchecked. r²SCAN and HSE06 make H a shallow donor in crystalline ZnO, In₂O₃ and β-Ga₂O₃, as H or muonium is observed to be, while DD-PBE0 and HISS put its (+1/−1) level 0.3 eV under β-Ga₂O₃'s conduction edge. In dense amorphous InGaZnO₄ each method makes the lowest H⁺ stabler than the lowest H⁻ up to the conduction edge, in all eight cells, and in HSE06 no neutral atom was stable at any of 58 sites, as measured carriers and muons imply. A hydroxyl beside two trapped electrons, which was searched after that check, is stabler than the cell's lowest H⁺ at the edge in one of them in DD-PBE0 and HISS, and in none in r²SCAN or HSE06. With no bar set, H⁻'s filled level there (at the 50 or so sites where it stood out from the valence band) was on average 27% shallower in HSE06 than a measured state that grows with H but may be OH's, and 3 to 6% deeper in HISS and DD-PBE0. Five of hydrogen's harmonic wavenumbers in crystalline ZnO and In₂O₃ were 5.3% from measured ones in r²SCAN (root mean square, with the stretches' anharmonicity taken out), which just misses our bar of 5%. HSE06's gap of amorphous InGaZnO₄ is 21% under measured ones, and DD-PBE0's and HISS's are 8 to 9% over.", "cell": {"atoms": "In50 Si10 O95", "side_Å": 12.71, "film's_density_g/cm³": 6.14}, "site": "cell 2, site 101, an O that was chosen at random, apart from its cell's others", "cell's_gap_eV": {"r²SCAN": 1.44, "HSE06": 2.38, "DD-PBE0": 3.3, "HISS": 3.27, "HSE06, relaxed": 2.4}, "calculated_static_permittivity_in_the_correction": 13.7, "charges": [{"charge": "+1", "starting_structures": "60, of which 12 went to another place or bonding", "hydrogen_is": "a hydroxyl", "hydrogen": [{"nearest_O_Å": 0.976, "next_O_Å": 2.29, "between_those_O_Å": 3.25, "nearest_O's_metals": "In at 2.30 Å (6 O), In at 2.31 Å (6 O), In at 2.46 Å (6 O)", "Bader_charge_e": 0.59}], "from_the_chosen_site_Å": 5.38, "film's_change": {"furthest_move": "O by 0.37 Å", "bonds_made": "1 In–O"}, "atoms_within_3.5_Å_xyz": "H 0.00 0.00 0.00; O -0.46 0.59 0.62; O 0.65 -1.58 -1.52; O 1.84 -1.21 0.88; In -1.95 1.56 -0.85; In 0.33 -0.62 2.61; O -2.31 -0.48 -1.33; In 0.92 2.40 0.95; Si 1.80 -2.10 -0.47; O -0.40 1.21 -2.75; In -2.59 -1.60 0.45; O -1.47 -1.63 2.21; O -0.43 3.03 -0.63; O 1.77 1.04 2.41; O 2.67 0.23 -1.85; In 1.10 -0.25 -3.21; O 2.92 1.83 0.25", "H's_wavenumbers_cm⁻¹": [3582, 899, 828], "formation_energy_eV": {"r²SCAN": -1.27, "HSE06": -1.13, "DD-PBE0": -0.75, "HISS": -0.81, "HSE06, relaxed": -1.08}, "of_which_the_images'_correction_in_r²SCAN_eV": 0.13, "to_add_for_a_free_energy_eV": {"for its H, against 0.05 bar of H₂": {"100 °C": 0.45, "250 °C": 0.57}}}, {"charge": "0", "searched_without": "any start from the hydroxyl beside trapped electrons, which with one electron may be a form too, and the lowest", "starting_structures": "2, of which 1 trapped their charge elsewhere in the film and 1 gave electrons to the conduction band", "no_form": "r²SCAN found none here, and the hybrids weren't tried."}, {"charge": "−1", "searched_as": "H⁻ on metal", "starting_structures": "45, of which 7 went to another place or bonding and 7 gave electrons to the conduction band", "hydrogen_is": "H on metal", "hydrogen": [{"nearest_O_Å": 2.792, "its_metals": "In at 1.74 Å (4 O)", "Bader_charge_e": -0.36}], "from_the_chosen_site_Å": 2.88, "film's_change": {"furthest_move": "O by 1.48 Å", "move_over_0.5_Å": "7 O and 2 In", "bonds_broken": "6 In–O", "bonds_made": "5 In–O"}, "atoms_within_3.5_Å_xyz": "H 0.00 0.00 0.00; In 0.22 0.06 1.73; O 0.03 2.26 1.63; In -0.45 -1.66 -2.21; O 2.05 -1.84 0.50; O -1.49 -1.35 1.97; O -2.31 -0.80 -1.49; O -1.14 2.53 -0.82; O -0.48 -2.83 -0.46; Si 0.13 2.93 0.13; O 2.74 0.27 -1.36; O 1.59 2.61 -0.50; O -0.09 0.17 -3.16; O -3.04 1.09 0.48; O 2.21 0.15 2.41; In -3.20 -0.94 0.60; In -2.76 1.27 -1.67", "H's_wavenumbers_cm⁻¹": [1675, 665, 547], "highest_filled_Kohn–Sham_level_with_over_8%_on_H,_where_near_or_over_the_valence_edge_eV": {"HSE06": -2.14, "DD-PBE0": -3.04, "HISS": -2.96, "HSE06, relaxed": -2.19}, "formation_energy_eV": {"r²SCAN": 1.09, "HSE06": 0.99, "DD-PBE0": 0.58, "HISS": 0.58, "HSE06, relaxed": 0.97}, "of_which_the_images'_correction_in_r²SCAN_eV": 0.09}, {"charge": "−1", "searched_as": "a hydroxyl beside two trapped electrons", "starting_structures": "90, of which 10 went to another place or bonding, 53 gave electrons to the conduction band and 7 trapped their charge elsewhere in the film. The structure given was relaxed from a minimum of another search in this cell", "hydrogen_is": "a hydroxyl", "hydrogen": [{"nearest_O_Å": 0.976, "next_O_Å": 2.24, "between_those_O_Å": 3.19, "nearest_O's_metals": "In at 2.22 Å (5 O), In at 2.31 Å (6 O), In at 2.34 Å (5 O)", "Bader_charge_e": 0.59}], "trapped_electrons": {"of_the_highest_filled_level": "In with 3 O has 24% (and gains 0.78 e), In with 5 O has 10% (and gains 0.29 e)", "closest_of_those_metals": "In–In at 3.01 Å, against 3.74 in the perfect film"}, "from_the_chosen_site_Å": 3.47, "film's_change": {"furthest_move": "O by 3.28 Å", "move_over_0.5_Å": "7 O and 4 In", "bonds_broken": "7 In–O", "bonds_made": "5 In–O"}, "atoms_within_3.5_Å_xyz": "H 0.00 0.00 0.00; O 0.84 0.47 0.16; O -2.16 -0.56 -0.18; O 0.04 -2.26 -1.03; In 2.51 -0.98 -0.13; In -2.18 1.00 1.25; In 1.55 1.75 -1.63; In 1.52 1.06 2.31; O 2.10 -0.39 -2.13; In 0.13 -1.12 -2.83; In -1.79 -2.63 -0.01; O -0.06 1.18 -3.05; O 1.32 -0.90 2.87; O 0.23 2.67 2.13; O -1.69 -0.17 2.98", "H's_wavenumbers_cm⁻¹": [3543, 900, 759], "trapped_electrons'_Kohn–Sham_level_eV": {"r²SCAN": -0.16, "HSE06": -0.65, "DD-PBE0": -1.45, "HISS": -1.1, "HSE06, relaxed": -0.77}, "formation_energy_eV": {"r²SCAN": 0.95, "HSE06": 0.74, "DD-PBE0": 0.36, "HISS": 0.44, "HSE06, relaxed": 0.69}, "of_which_the_images'_correction_in_r²SCAN_eV": 0.11, "relaxed_at_+1,_in_r²SCAN_at_the_lower_cutoff": {"over_the_form_given_at_+1_eV": 0.84, "film's_furthest_atom_from_its_first_place_Å": 2.22}}], "level_(+1/−1)_from_the_conduction_edge_eV": {"r²SCAN": 1.11, "HSE06": 0.94, "DD-PBE0": 0.56, "HISS": 0.63, "HSE06, relaxed": 0.88}, "that_level_with_each_form_at_−1_eV": {"searched as H⁻ on metal": {"r²SCAN": 1.18, "HSE06": 1.06, "DD-PBE0": 0.67, "HISS": 0.7, "HSE06, relaxed": 1.02}, "searched as a hydroxyl beside two trapped electrons": {"r²SCAN": 1.11, "HSE06": 0.94, "DD-PBE0": 0.56, "HISS": 0.63, "HSE06, relaxed": 0.88}}, "stable_charge_at_the_conduction_edge,_before_any_hop": {"r²SCAN": "+1", "HSE06": "+1", "DD-PBE0": "+1", "HISS": "+1", "HSE06, relaxed": "+1"}, "those_methods_agree_on_it": true, "notes": ["At charge +1, it settled outside the places or the bonding that were searched, and the values are for where it went.", "In the second form at −1, in r²SCAN, the highest filled level lies over the conduction edge or within 0.3 eV of it, so in a larger cell the band may take its electrons.", "In the second form at −1, a start whose charge was trapped further off, and so doesn't count as this defect's, lay 0.3 eV lower in the search.", "In the second form at −1, the film doesn't go back once the defect is undone, but in r²SCAN stays 0.14 eV over where it began."], "note_on_the_runs": "A run of rough relaxations has up to four, with the time of all and the steps of the longest.", "run_times": ["rough r²SCAN relaxations of a search, in our DFT code, 60 runs (155 to 156 atoms): 75 to 2,845 s each on 4 vCPUs (AMD EPYC, Intel Xeon).", "relaxations with a learned potential, and not DFT, 2 runs (156 atoms): 8 s each on one shared H100.", "r²SCAN relaxation and single point, in our DFT code, 5 runs (155 to 156 atoms): 135 to 339 s each on 8 vCPUs (AMD EPYC, Intel Xeon).", "single points in HSE06, DD-PBE0, HISS, with the search for lower states, in our DFT code, 4 runs (155 to 156 atoms): 44 to 62 s each on one H100.", "HSE06 relaxation and single point, in our DFT code (156 atoms): 1,338 s on 16 vCPUs (Intel Xeon).", "r²SCAN force constants by finite differences, in our DFT code, 3 runs (156 atoms): 279 to 462 s each on 8 vCPUs (AMD EPYC, Intel Xeon).", "HSE06 relaxation and single point, in our DFT code, 3 runs (155 to 156 atoms): 29 to 38 s each on one H100.", "the molecule H₂ in each method, in our DFT code (2 atoms): 158 s on 8 vCPUs (AMD EPYC).", "single points in r²SCAN, HSE06, DD-PBE0, HISS, with the search for lower states, in our DFT code (155 atoms): 157 s on one H100.", "single points in HSE06, with the search for lower states, in our DFT code (155 atoms): 50 s on one H100."]}